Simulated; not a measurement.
{"formula": "K2AgSbS4", "space_group": "Pnn2", "property": "orbital make-up of the electronic states", "method": {"name": "r²SCAN+rVV10, with Löwdin's projections of the states", "program": "our DFT code", "known_error": "In our tests on 61 crystals, our DFT code and VASP agreed within 0.05 eV on a centre and 1 point on a share nine times in ten, but another choice of orbitals often changes a share by 10 to 60% of itself, and typically moves a centre by 0.1 eV, or by 0.3 for an early metal's d and 0.7 for a metal's p."}, "notes": ["Our DFT code projects the states on free atoms' orbitals, made orthogonal by Löwdin's method, and our own script averages over energy, so counts and shares are approximate.", "A shell's centre is the mean energy of the middle 80% of its filled states, over all its element's atoms, and its marks are the means around their 10% and 90% points. Its count includes its share of the bonds, so a formally empty shell has one too.", "Energies are from the valence-band top, and states are counted down to −12 eV, or −17 for K 3p, Sb 5s, Sb 5p and S 3p. A shell may have gaps between its marks, so its centre is a mean and needn't be a level. Weight in a distant band can pull a mark far out, and the centre too.", "The shares of the highest filled and the lowest empty state are means over any states that are degenerate with them. Those within 0.3 eV can differ, since a flatter band nearby can outweigh that state.", "The rest of the states lies in shells that aren't named, such as most elements' outer s, or in no orbital, as between the atoms. At the lowest empty state it is so large that the named shells are a poor description. Most metals' empty p shells aren't projected on, so their neighbours' counts and shares take in part of that weight.", "These states are calculated without spin–orbit coupling, which would split Sb 5p.", "The remaining notes are on the crystal's structure and ground state.", "r²SCAN+rVV10 puts Cu's and Ag's filled d levels too high, so such a compound's gap is typically 0.6 to 1.1 eV too narrow, and can close."], "values": {"filled_shells": {"K 3p": {"electrons_per_atom": 6.0, "centre_eV": -13.51, "lower_mark_eV": -13.7, "upper_mark_eV": -13.1}, "Ag 4d": {"electrons_per_atom": 9.8, "centre_eV": -3.2, "lower_mark_eV": -4.3, "upper_mark_eV": -1.3}, "Sb 5s": {"electrons_per_atom": 1.4, "centre_eV": -11.09, "lower_mark_eV": -14.6, "upper_mark_eV": -7.9}, "Sb 5p": {"electrons_per_atom": 2.5, "centre_eV": null, "lower_mark_eV": null, "upper_mark_eV": -3.3}, "S 3p": {"electrons_per_atom": 4.9, "centre_eV": -2.53, "lower_mark_eV": -5.2, "upper_mark_eV": -1.0}}, "shares_within_0.3_eV_of_the_valence_band_top_percent": {"S 3p": 67, "Ag 4d": 25, "Sb 5p": 1, "the rest": 7}, "shares_within_0.3_eV_of_the_conduction_band_bottom_percent": {"S 3p": 58, "Sb 5s": 26, "Ag 4d": 1, "Sb 5p": 1, "the rest": 14}, "shares_of_the_highest_filled_state_percent": {"S 3p": 69, "Ag 4d": 25, "the rest": 6}, "shares_of_the_lowest_empty_state_percent": {"S 3p": 42, "Sb 5s": 16, "Ag 4d": 1, "Sb 5p": 1, "the rest": 41}}, "structure": {"cell": {"a": 10.212, "b": 10.494, "c": 7.852}, "sites": [["K", "2a", 0, 0, 0], ["K", "2b", 0, 0.5, 0.3376], ["K", "4c", 0.2548, 0.2291, 0.4994], ["Ag", "2a", 0, 0, 0.5125], ["Ag", "2b", 0, 0.5, 0.7968], ["Sb", "4c", 0.2281, 0.7742, 0.5001], ["S", "4c", 0.0449, 0.7974, 0.3196], ["S", "4c", 0.075, 0.2783, 0.8438], ["S", "4c", 0.2145, 0.9486, 0.6881], ["S", "4c", 0.2182, 0.577, 0.64]], "relaxed_in": "r²SCAN+rVV10", "starting_structure": "a measured one from the Crystallography Open Database"}, "ground_state": {"method": "r²SCAN+rVV10", "program": "our DFT code", "energy_above_hull_meV_per_atom": 2, "magnetic_order": "none"}, "notes_on_the_results": {"notes": ["Part of Sb 5p lies far down, among the s bands, which pull its lower mark down to −12.8 eV, and can pull its centre too, which comes out at −6.54 eV, so neither is given as a value.", "The highest energy at which K 3p holds most of the states is −13.22 eV, and the next band begins 0.35 eV above that."]}, "run_times": {"this_property": ["Our DFT code, r²SCAN+rVV10 single point with density of states (32 atoms, 36 k-points, 252-point k-mesh for the density of states): 3.9 min on 16 vCPUs (AMD EPYC)."]}}